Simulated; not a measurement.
{"formula": "MnP3O9", "space_group": "P-1", "property": "magnetic ground state among collinear orders", "method": {"name": "r²SCAN+U (U = 1.7 eV on Mn)", "program": "dft", "known_error": "On oxides and halides with a U in our tests, it told rightly whether a magnet has a net moment or is an antiferromagnet in 158 of 184, missed measured ordered moments by 0.3 μB on average, and gave an order to 10 of 11 that really have none. Its competing phases and elements may have used any of our builds. Put on one zero, their energies agreed within 0.13 meV per atom in nine of ten, but about one magnetic run in fifty ended in another state."}, "notes": ["The moments are spins alone, and a site's is that within a sphere whose radius is about 0.4 of its atom's shortest bond.", "A label such as O2 counts that element's sites, in the structure's order.", "In our tests on oxides, the gap in r²SCAN with a U missed measured ones by 0.5 eV on average, and was about as often too wide as too narrow."], "caution": "Some of these results are doubtful; see the notes after them.", "structure": {"cell": {"a": 6.936, "b": 7.1, "c": 6.87, "alpha": 85.65, "beta": 89.4, "gamma": 73.91}, "sites": [["Mn", "2i", 0.0867, 0.1371, 0.1551], ["P", "2i", 0.0193, 0.2272, 0.648], ["P", "2i", 0.2388, 0.4483, 0.8732], ["P", "2i", 0.3969, 0.7567, 0.3252], ["O", "2i", 0.0621, 0.0678, 0.8165], ["O", "2i", 0.0832, 0.1677, 0.4516], ["O", "2i", 0.1175, 0.3942, 0.7005], ["O", "2i", 0.1641, 0.6663, 0.8889], ["O", "2i", 0.2117, 0.6597, 0.3486], ["O", "2i", 0.2275, 0.3226, 0.0555], ["O", "2i", 0.3268, 0.9362, 0.1796], ["O", "2i", 0.4902, 0.7671, 0.5106], ["O", "2i", 0.4609, 0.4075, 0.8049]], "relaxed_in": "r²SCAN+U (U = 1.7 eV on Mn)", "starting_structure": "a calculated one from the Materials Project"}, "values": {"magnetic_order": "antiferromagnetic", "kind_of_order_is_decided_in_this_method": true, "net_moment_μB_per_formula_unit": 0.0, "site_moments_μB": {"Mn": [3.3, -3.3], "O2": [0.04, -0.04]}, "list_of_orders": [{"order": "the ground state's order (spins opposed in none of the Mn–Mn pairs at 3.43 Å, all at 5.24 Å, all at 5.95 Å and all at 6.87 Å)", "energy_meV_per_magnetic_atom": -3.7}, {"order": "spins opposed in none of the Mn–Mn pairs at 3.43 Å, all at 5.24 Å, none at 5.95 Å and all at 6.87 Å", "energy_meV_per_magnetic_atom": -3.6}, {"order": "spins opposed in none of the Mn–Mn pairs at 3.43 Å, half at 5.24 Å, none at 5.95 Å and all at 6.87 Å", "energy_meV_per_magnetic_atom": -2.7}, {"order": "spins opposed in none of the Mn–Mn pairs at 3.43 Å, half at 5.24 Å, all at 5.95 Å and all at 6.87 Å", "energy_meV_per_magnetic_atom": -2.7}, {"order": "spins opposed in all of the Mn–Mn pairs at 3.43 Å, all at 5.24 Å, all at 5.95 Å and none at 6.87 Å", "energy_meV_per_magnetic_atom": -0.5}, {"order": "parallel spins", "energy_meV_per_magnetic_atom": 0}]}, "ground_state": {"method": "r²SCAN+U", "program": "dft", "energy_above_hull_meV_per_atom": 52}, "notes_on_the_results": {"notes": ["By their coarse meshes of k-points, the list's energies can be several meV off.", "The crystal lies 52 meV per atom above another structure of this formula, one from the Materials Project in space group Pccn.", "Spins are parallel out to 3.43 Å, and opposed in all of the Mn–Mn pairs at 5.24 Å and in all at 5.95 Å. The spins form alternating (1 1 −1) layers, 4.2 Å apart.", "This is the lowest state found from 21 collinear starts. The list's distances and energies, per Mn, are from rougher runs with fewer k-points, on the structure relaxed from parallel spins. With the full k-points, and relaxed only where that promised a gain, this state lies 3.7 meV per Mn below parallel spins. Relaxing this order promised next to no gain, so its structure is the one to which the parallel start relaxed. The list leaves out further states, from −1.0 up.", "The electrons with a U may settle in several states, and this is the lowest that a search found in this cell."]}}